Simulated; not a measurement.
{"formula": "Y2RuInC", "space_group": "P4/mmm", "property": "Bader charges", "method": {"name": "r²SCAN, with Bader's analysis of the density", "program": "our DFT code", "known_error": "In our tests on over 100 crystals, our DFT code's and VASP's mean charges of an element differed by 0.01 e in the median, and by about 0.3 e at most, in perchlorates, where our DFT code's match a calculation with all the electrons."}, "notes": ["A Bader charge is not an oxidation state: in a salt it's usually smaller, and in an alloy it also counts how the atoms share the space.", "Our own script averages the atoms' charges, and gives any maximum of the density on a bond between two like atoms of a non-metal or metalloid to those atoms.", "Electrons between the atoms, as in an electride, count as an atom's unless the density has a maximum there."], "values": {"mean_charges_e": {"Y": 1.66, "Ru": -0.58, "In": -1.16, "C": -1.58}, "mean_basin_volumes_Å3": {"Y": 15.6, "Ru": 23.6, "In": 31.2, "C": 13.1}}, "structure": {"cell": {"a": 5.018, "c": 3.932}, "sites": [["Y", "2e", 0, 0.5, 0.5], ["Ru", "1a", 0, 0, 0], ["In", "1c", 0.5, 0.5, 0], ["C", "1b", 0, 0, 0.5]], "relaxed_in": "r²SCAN", "starting_structure": "a calculated one from the Alexandria database"}, "ground_state": {"method": "r²SCAN", "program": "our DFT code", "energy_above_hull_meV_per_atom": 0, "magnetic_order": "none"}, "run_times": {"this_property": ["Our DFT code, r²SCAN single point with Bader charges (5 atoms, 882 k-points): 8 s on 4 vCPUs (AMD EPYC)."]}}